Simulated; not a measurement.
{"formula": "Ca3InSb2N", "space_group": "Immm", "property": "band gap", "method": {"name": "HSE06, without phonons or spin–orbit coupling, but for the values that name the coupling", "program": "dft", "known_error": "In our tests HSE06 closed several narrow gaps, of up to 0.3 eV, and an optical one of 0.75 eV. A zero can also be false where the real crystal has a lower symmetry."}, "notes": ["The calculation keeps the crystal's symmetry, so it could miss a gap that needs orbitals or charges to order, or atoms to pair."], "caution": "The crystal's structure or ground state is in some doubt; see the notes after the results.", "structure": {"cell": {"a": 4.593, "b": 4.708, "c": 15.854}, "sites": [["Ca", "2a", 0, 0, 0], ["Ca", "4j", 0.5, 0, 0.3433], ["In", "2c", 0.5, 0.5, 0], ["Sb", "4j", 0.5, 0, 0.1402], ["N", "2d", 0.5, 0, 0.5]], "relaxed_in": "r²SCAN+rVV10", "starting_structure": "a calculated one from the Alexandria database"}, "values": {"band_gap_eV": 0.0, "band_gap_with_spin_orbit_eV": 0.0}, "ground_state": {"method": "r²SCAN+rVV10", "program": "dft", "energy_above_hull_meV_per_atom": 36, "band_gap_eV": 0.0, "band_gap_with_spin_orbit_eV": 0.0, "magnetic_order": "none"}, "notes_on_the_results": {"notes": ["The valence and conduction bands overlap, by at least 0.22 eV.", "When HSE06 is made self-consistent with spin–orbit coupling, any gap is still under 0.05 eV.", "The remaining notes are on the crystal's structure and ground state.", "The ground state's bands, in r²SCAN+rVV10, touch or overlap only slightly, and that functional can close a real gap."]}, "run_times": {"this_property": ["HSE06 single point with band energies (7 atoms, 128 k-points, bands at 3 k-points): 88 s on 16 vCPUs (AMD EPYC).", "HSE06+SOC single point with band energies (7 atoms, 128 k-points, bands at 3 k-points): 39 min on 16 vCPUs (AMD EPYC).", "Together these used 11 vCPU-hours."]}}